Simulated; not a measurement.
{"property": "formation energy and charge levels of a defect in a 2D semiconductor or insulator", "host": "monolayer MoTe₂ (2H)", "formula": "MoTe2", "defect": "the atoms of SH on a site of Te", "symbol": "SH_Te", "series": ["Groups on a site of Te, in monolayer MoTe₂, with what is put in changing", "Monolayers with SH on the site of an anion, with the host changing"], "method": "Plane-wave PAW DFT in our DFT code, on a free-standing monolayer that repeats only in its plane, with no symmetry and no vibrations. r²SCAN+rVV10 made 90 rough relaxations in a cell of 36 sites at one k-point, from different sites, remade bonds, random moves and net spins, and from the lowest neutral shapes among 120 relaxations in the learned potential PET-MAD and in another. r²SCAN+rVV10 relaxed the lowest few at each charge in the main cell of 108 sites at Γ, and HSE06, which has no dispersion here, relaxed the lowest few of those, and each charge's shape at the next. r²SCAN+rVV10 also tried HSE06's lowest. rev-vdW-DF2 relaxed only r²SCAN+rVV10's lowest, or failing that HSE06's. Each of these three functionals has its own lattice, which is held. Forces were brought under 0.025 eV/Å. The charges from −2 to +2 were tried. The screened hybrid is a single point on HSE06's structure. It is r²SCAN with a share of exact exchange that follows the sheet's calculated screening, from 5% at short range to 100% at long range. Spin–orbit coupling is only in the values that name it, which are single points with any moment along the normal. Each listed charge's lowest state in the main cell was tested by our DFT code's search for lower electronic states. A charged cell is corrected to a lone defect by our own form of the dielectric-slab correction (after Komsa and others, Phys. Rev. X 4, 031044), with r²SCAN+rVV10's static polarisabilities and the far atoms' potentials.", "lab_check_and_known_error": "This kind missed its lab check for levels, sites and ionisation energies, and passed it for the type of doping. The levels were measured by tunnelling in Mo and W dichalcogenides on substrates, while these sheets are free, and are themselves uncertain by 0.1 to 0.35 eV. With spin–orbit shifts added, HSE06's one-electron levels missed 21 measured depths by 0.30 eV on average (14% of the gap, against a mark of 10%), mostly by being shallower, and ordered 87% of clearly different pairs rightly. Its charge transition levels missed 12 by 0.29 eV (15%), the screened hybrid's by 0.27 (14%), and both ordered only 55% rightly. HSE06 had the measured type of doping in 24 of 26 cases, and the site, shape or spin in 10 of 14, some of them measured on thicker crystals, and two hosts' ionisation energies missed by 3% on average. Before doubtful measurements were set aside those were 25 of 29, 10 of 15 and, for three hosts, 6%. No formation energy was checked against a measurement. In r²SCAN+rVV10, and mostly in Mo and W dichalcogenides, a cell about twice as large moved formation energies and levels by 0.02 eV on average (under 1% of the mean energy or gap), though a shallow carrier's can move by 0.2. In that functional VASP repeated 49 formation energies to 0.02 eV on average (0.7% of their mean size), and 99 levels to under 0.01 eV (0.3% of the gap). In 59 cases from across this kind, a search with three times the starts found an HSE06 state that was over 0.1 eV lower (4% of a typical gap) at 10 of 195 charges, by up to 0.85 eV, though at none in a Mo or W dichalcogenide.", "definitions": "A defect counts as named while its guests stay near their sites and no other atom leaves its own by most of a bond. Other defects of the same atoms, such as swaps, weren't searched in full. Charge transition levels are thermodynamic, between the lowest shapes and spins found at each charge, and include the weakly screened energy of charging a sheet in vacuum. Of the band gaps, only the screened hybrid's and G₀W₀'s have that energy too, so a level just beyond another method's edge (a negative depth) can be inside a free sheet's gap. The screened hybrid's depths can be a few tenths of an eV too large, as its gap is mostly wider than G₀W₀'s and lacks spin–orbit coupling. A substrate or a dielectric would narrow the gap, and make donors and acceptors shallower. A carrier spreads over the cell if its mean weight on the outer half of the atoms is over 60% of that on all. A charge that is only such a carrier isn't counted, and a method that doesn't hold a charge has no value for its levels. A defect that is positive at mid-gap acts as a donor, and one that is negative as an acceptor, while a neutral one may still be a deep trap. There two charges are given where a level lies within 0.1 eV, and a neutral defect's spread carrier counts as given up. The screening length is 2π times the in-plane polarisability. One-electron levels are Kohn–Sham eigenvalues above that method's valence band, aligned by the far atoms with no charge correction. They're among the ten bands on either side of the last filled one, less those that spread over the cell. Without spin or spin–orbit coupling each holds two electrons. HSE06's solid reservoirs have r²SCAN+rVV10's cells, which are scaled to its own minimum unless they hold layers, chains or molecules. In a limit that is rich in one of the host's elements, the monolayer sets the other's, and no further compound is considered. A method in which the monolayer is unstable against its elements has no such limits. Heights count from the bent sheet, and nearest atoms are in Å from the defect's middle, with z along the normal. Moments are Hirshfeld's. A small v is a vacancy.", "notes": ["SH_Te(-1) has another spin within 0.05 eV in HSE06, so its spin is undecided.", "SH_Te(-1) has opposed moments in HSE06, which favours them, so it may be a broken-symmetry stand-in for the true spin state. Its largest moment is 0.9 μB there, and 0.9 in r²SCAN+rVV10.", "SH_Te(-2) has another spin within 0.05 eV in HSE06, so its spin is undecided.", "SH_Te(-2) has opposed moments in HSE06, which favours them, so it may be a broken-symmetry stand-in for the true spin state. Its largest moment is 0.9 μB there, and 0.9 in r²SCAN+rVV10.", "At the charge +2, r²SCAN+rVV10 didn't hold a further hole at the defect."], "host_values": {"lattice_constants_Å": {"HSE06": [3.512], "r²SCAN+rVV10": [3.54], "rev-vdW-DF2": [3.538]}, "bonds_in_HSE06_Å": {"Mo–Te": [2.7]}, "band_gap_eV": {"HSE06": 1.57, "screened hybrid": 1.9, "r²SCAN+rVV10": 1.17, "rev-vdW-DF2": 1.11, "r²SCAN+rVV10 with spin–orbit coupling": 1.04, "G₀W₀ from r²SCAN, on HSE06's structure": 1.67}, "valence_band_from_the_vacuum_eV": {"HSE06": -5.22, "screened hybrid": -5.4, "r²SCAN+rVV10": -5.08, "rev-vdW-DF2": -5.08, "r²SCAN+rVV10 with spin–orbit coupling": -4.95}, "static_screening_length_in_r²SCAN+rVV10_Å": 67.6, "carriers_trapped_by_the_perfect_sheet": {"about": "In the same cells and methods, the sheet with no defect was searched for a pair of holes or of electrons that traps itself, from joined atoms and broken bonds, and in HSE06 for a single carrier, from a few distortions. A positive depth means that they are lower trapped than in the band, and a negative one that the state is metastable. No barrier to trapping was calculated, and none of this was checked against a measurement.", "states": [{"carriers": "an electron", "structure_in_HSE06": "No bond is made or broken. The largest moment is 0.78 μB, on Mo.", "transition": "(0/-1)", "below_the_conduction_band_eV": {"HSE06": -0.06, "screened hybrid": 0.02}}, {"carriers": "two electrons", "structure_in_HSE06": "No bond is made or broken. The largest moment is 0.80 μB, on Mo.", "transition": "(0/-2)", "below_the_conduction_band_eV": {"HSE06": -0.33, "screened hybrid": -0.24}}]}, "formation_energy_eV_per_formula_unit": {"HSE06": -1.0, "r²SCAN+rVV10": -0.66, "rev-vdW-DF2": -0.53}}, "formation_energy_when_neutral_eV": {"from α-S, H₂ gas and solid Te (P3_121)": {"HSE06": -0.12, "r²SCAN+rVV10": -0.19, "rev-vdW-DF2": -0.14}, "on the two limits": "They are lower bounds, since a guest's own compounds with the host's elements may form first, which can raise them by several eV.", "Mo-rich, with S from α-S and H from H₂ gas": {"HSE06": -0.62, "r²SCAN+rVV10": -0.52, "rev-vdW-DF2": -0.4}, "Te-rich, with S from α-S and H from H₂ gas": {"HSE06": -0.12, "r²SCAN+rVV10": -0.19, "rev-vdW-DF2": -0.14}}, "charge_with_the_Fermi_level_at_mid_gap": {"HSE06": "+1 or 0", "screened hybrid": "+1", "r²SCAN+rVV10": "+1", "rev-vdW-DF2": "+1"}, "charges_stable_within_the_gap": {"HSE06": [1, 0, -1], "screened hybrid": [1, 0, -1]}, "charge_transition_levels": [{"transition": "(+1/0)", "from_the_vacuum_eV": {"HSE06": -4.41, "screened hybrid": -4.33, "r²SCAN+rVV10": -4.38, "rev-vdW-DF2": -4.32, "r²SCAN+rVV10 with spin–orbit coupling": -4.36}, "above_the_valence_band_eV": {"HSE06": 0.81, "screened hybrid": 1.07, "r²SCAN+rVV10": 0.7, "rev-vdW-DF2": 0.76, "r²SCAN+rVV10 with spin–orbit coupling": 0.58}, "below_the_conduction_band_eV": {"HSE06": 0.76, "screened hybrid": 0.83, "r²SCAN+rVV10": 0.48, "rev-vdW-DF2": 0.34, "r²SCAN+rVV10 with spin–orbit coupling": 0.46}}, {"transition": "(0/-1)", "from_the_vacuum_eV": {"HSE06": -3.88, "screened hybrid": -3.78, "r²SCAN+rVV10": -3.81, "rev-vdW-DF2": -3.77, "r²SCAN+rVV10 with spin–orbit coupling": -3.8}, "above_the_valence_band_eV": {"HSE06": 1.34, "screened hybrid": 1.62, "r²SCAN+rVV10": 1.26, "rev-vdW-DF2": 1.31, "r²SCAN+rVV10 with spin–orbit coupling": 1.15}, "below_the_conduction_band_eV": {"HSE06": 0.23, "screened hybrid": 0.28, "r²SCAN+rVV10": -0.09, "rev-vdW-DF2": -0.2, "r²SCAN+rVV10 with spin–orbit coupling": -0.11}}, {"transition": "(-1/-2)", "from_the_vacuum_eV": {"HSE06": -3.3, "screened hybrid": -3.22, "r²SCAN+rVV10": -3.28, "rev-vdW-DF2": -3.25, "r²SCAN+rVV10 with spin–orbit coupling": -3.26}, "above_the_valence_band_eV": {"HSE06": 1.91, "screened hybrid": 2.18, "r²SCAN+rVV10": 1.79, "rev-vdW-DF2": 1.83, "r²SCAN+rVV10 with spin–orbit coupling": 1.68}, "below_the_conduction_band_eV": {"HSE06": -0.34, "screened hybrid": -0.28, "r²SCAN+rVV10": -0.62, "rev-vdW-DF2": -0.72, "r²SCAN+rVV10 with spin–orbit coupling": -0.64}, "notes_on_the_results": {"caution": ["In HSE06 and the screened hybrid the perfect sheet's own level for trapped electrons is deeper than this one or within 0.2 eV of it, so in this step the defect holds them little better, if at all."]}}], "agreement_of_the_methods": "HSE06, r²SCAN+rVV10 and rev-vdW-DF2 agree on the sign of the formation energy from the elements, and span 0.07 eV, or 37% of the largest. HSE06, screened hybrid, r²SCAN+rVV10 and rev-vdW-DF2 agree on its charge at mid-gap, though a level lies close to there. From the vacuum, the 4 functionals' (+1/0) levels span 0.09 eV, or 6% of HSE06's gap. From the vacuum, the 4 functionals' (0/-1) levels span 0.11 eV, or 7% of HSE06's gap. From the vacuum, the 4 functionals' (-1/-2) levels span 0.08 eV, or 5% of HSE06's gap.", "states": [{"charge": 1, "method": "HSE06", "net_spin_μB": 0, "structure": "One S lies 0.38 Å inwards from a site of Te, with 3 Mo at 2.39 and 2.42 (×2) Å. One H lies 0.07 Å from the sheet's middle plane, in a hollow, with 3 Mo at 1.97 Å.", "Bader_charges_e": ["S -0.77", "H -0.35"], "one_electron_levels_in_the_gap_eV": {"HSE06": [], "r²SCAN+rVV10 with spin–orbit coupling": []}, "charge_correction_eV": 0.64, "nearest_atoms": ["S -0.90 0.52 1.36", "H 0.90 -0.52 -0.12", "Mo 2.60 -1.50 -0.04", "Mo -0.85 -1.43 -0.07", "Mo 0.81 1.45 -0.08", "Mo -2.56 1.48 -0.08", "Te 0.88 -2.58 -1.86", "Te 2.67 0.53 -1.86", "Te 0.85 -2.52 1.77", "Te 2.60 0.52 1.77", "Te -0.89 0.51 -1.99", "Te 0.86 3.47 1.74", "Te -2.58 -2.48 1.74", "Te -2.61 3.49 1.74", "Te -4.32 0.51 1.74", "Mo 4.38 1.52 -0.02", "Mo 0.87 -4.56 -0.02"]}, {"charge": 0, "method": "HSE06", "net_spin_μB": 1, "structure": "One S lies 0.35 Å inwards and 0.16 Å sideways from a site of Te, with 3 Mo at 2.38 and 2.41 (×2) Å. One H lies 0.09 Å from the sheet's middle plane, bridging two atoms, with 2 Mo at 1.86 Å.", "largest_moments_μB": ["Mo 0.95", "Mo 0.12", "Mo 0.12", "Mo -0.07", "Mo -0.07"], "Bader_charges_e": ["S -0.75", "H -0.30"], "one_electron_levels_in_the_gap_eV": {"HSE06": ["0.20: up, filled, 65% on Mo, 30% on Te, 5% on H"], "r²SCAN+rVV10 with spin–orbit coupling": ["0.31: filled"]}, "nearest_atoms": ["S -0.83 0.48 1.39", "H 0.83 -0.48 -0.14", "Mo 0.86 1.38 -0.07", "Mo -0.77 -1.43 -0.07", "Mo -2.45 1.42 -0.09", "Mo 3.04 -1.75 -0.03", "Te -0.80 0.46 -2.01", "Te 1.08 -2.60 -1.78", "Te 2.79 0.37 -1.78", "Te 1.05 -2.55 1.69", "Te 2.73 0.37 1.70", "Te -2.47 3.42 1.73", "Te -4.19 0.43 1.73", "Te 1.00 3.37 1.75", "Te -2.42 -2.55 1.75", "Mo 4.56 1.42 -0.02", "Mo 1.05 -4.66 -0.02"], "next_states_found": [{"higher_by_eV": {"HSE06": 0.07}, "net_spin_μB": 1, "structure": "One S lies 0.33 Å inwards and 0.12 Å sideways from a site of Te, with 3 Mo at 2.40 (×2) and 2.42 Å. One H lies 0.07 Å from the sheet's middle plane, in a hollow, with 3 Mo at 1.94 (×2) and 1.98 Å. Its moments are opposed (a broken-symmetry state), so this isn't a true gap between multiplets."}]}, {"charge": -1, "method": "HSE06", "net_spin_μB": 2, "structure": "One S lies 0.30 Å inwards and 0.22 Å sideways from a site of Te, with 3 Mo at 2.38 (×2) and 2.42 Å. One H lies 0.08 Å from the sheet's middle plane, bridging two atoms, with 2 Mo at 1.81 and 1.86 Å. Of the host's atoms, these have drawn together: Mo–Mo from 3.51 to 3.16 Å.", "largest_moments_μB": ["Mo 0.95", "Mo 0.84", "Mo 0.75", "Mo -0.51", "Mo -0.14", "Mo -0.13", "Mo 0.10"], "Bader_charges_e": ["S -0.76", "H -0.30"], "one_electron_levels_in_the_gap_eV": {"HSE06": ["0.13: up, filled, 68% on Mo, 28% on Te", "0.52: up, filled, 70% on Mo, 28% on Te", "0.18: down, filled, 70% on Mo, 29% on Te"], "r²SCAN+rVV10 with spin–orbit coupling": ["0.13: filled", "0.29: filled", "0.61: filled"]}, "charge_correction_eV": 0.64, "nearest_atoms": ["S -0.84 0.48 1.42", "H 0.84 -0.48 -0.14", "Mo 0.85 1.33 -0.09", "Mo -0.80 -1.36 -0.09", "Mo -2.45 1.37 -0.10", "Mo 3.02 -1.85 -0.04", "Te 2.77 0.27 -1.79", "Te -0.81 0.45 -2.06", "Te 2.70 0.27 1.68", "Te 1.02 -2.72 -1.73", "Te 0.99 -2.66 1.63", "Te -2.48 3.35 1.73", "Te -4.19 0.34 1.72", "Te 0.99 3.31 1.75", "Te -2.41 -2.67 1.70", "Mo 4.54 1.32 -0.02", "Mo -0.72 4.38 -0.05"], "next_states_found": [{"higher_by_eV": {"HSE06": 0.02}, "net_spin_μB": 0, "structure": "One S lies 0.30 Å inwards and 0.22 Å sideways from a site of Te, with 3 Mo at 2.38 (×2) and 2.42 Å. One H lies 0.09 Å from the sheet's middle plane, bridging two atoms, with 2 Mo at 1.81 and 1.86 Å. Of the host's atoms, these have drawn together: Mo–Mo from 3.51 to 3.16 Å. Its moments are opposed (a broken-symmetry state), so this isn't a true gap between multiplets."}, {"higher_by_eV": {"HSE06": 0.22}, "net_spin_μB": 2, "structure": "One S lies 0.43 Å inwards from a site of Te, with 3 Mo at 2.39 and 2.46 (×2) Å. One H lies 0.08 Å from the sheet's middle plane, leaning from its nearest atom, with 1 Mo at 1.68 Å."}]}, {"charge": -2, "method": "HSE06", "net_spin_μB": 3, "structure": "One S lies 0.27 Å inwards and 0.24 Å sideways from a site of Te, with 3 Mo at 2.39 Å. One H lies 0.10 Å from the sheet's middle plane, bridging two atoms, with 2 Mo at 1.82 Å. Of the host's atoms, these have drawn together: Mo–Mo from 3.51 to 3.09 Å.", "largest_moments_μB": ["Mo 0.95", "Mo 0.80", "Mo 0.80", "Mo 0.78", "Mo 0.78", "Mo -0.52", "Mo -0.52"], "Bader_charges_e": ["S -0.77", "H -0.31"], "one_electron_levels_in_the_gap_eV": {"HSE06": ["0.09: up, filled, 70% on Mo, 25% on Te", "0.54: up, filled, 72% on Mo, 27% on Te", "0.58: up, filled, 67% on Mo, 30% on Te", "0.11: down, filled, 68% on Mo, 30% on Te", "0.23: down, filled, 69% on Mo, 30% on Te"], "r²SCAN+rVV10 with spin–orbit coupling": ["0.05: filled", "0.17: filled", "0.27: filled", "0.66 (×2): filled"]}, "charge_correction_eV": 2.59, "nearest_atoms": ["S -0.83 0.48 1.45", "H 0.83 -0.48 -0.16", "Mo -0.77 -1.34 -0.10", "Mo 0.77 1.34 -0.10", "Mo -2.42 1.40 -0.10", "Mo 3.09 -1.78 -0.05", "Te 1.09 -2.65 -1.74", "Te 2.84 0.39 -1.74", "Te -0.80 0.46 -2.11", "Te 1.05 -2.59 1.62", "Te 2.77 0.39 1.62", "Te -2.40 3.39 1.72", "Te -4.14 0.39 1.72", "Te 1.09 3.36 1.71", "Te -2.37 -2.62 1.71"], "next_states_found": [{"higher_by_eV": {"HSE06": 0.0}, "net_spin_μB": 1, "structure": "One S lies 0.25 Å inwards and 0.24 Å sideways from a site of Te, with 3 Mo at 2.39 Å. One H lies 0.09 Å from the sheet's middle plane, bridging two atoms, with 2 Mo at 1.82 Å. Of the host's atoms, these have drawn together: Mo–Mo from 3.51 to 3.06 Å. Its moments are opposed (a broken-symmetry state), so this isn't a true gap between multiplets."}]}], "lowest_neutral_shapes_of_the_search": [{"method": "r²SCAN+rVV10, roughly, in the small cell", "above_the_lowest_eV": 0.0, "net_spin_μB": 1, "structure": "One S lies 0.33 Å inwards and 0.14 Å sideways from a site of Te, with 3 Mo at 2.39 and 2.42 (×2) Å. One H lies 0.07 Å from the sheet's middle plane, bridging two atoms, with 2 Mo at 1.85 and 1.88 Å."}, {"method": "r²SCAN+rVV10, roughly, in the small cell", "above_the_lowest_eV": 0.05, "net_spin_μB": 1, "structure": "One S lies 0.31 Å inwards and 0.13 Å sideways from a site of Te, with 3 Mo at 2.41 (×2) and 2.43 Å. One H lies 0.07 Å from the sheet's middle plane, in a hollow, with 3 Mo at 1.93, 1.98 and 2.01 Å."}, {"method": "r²SCAN+rVV10, roughly, in the small cell", "above_the_lowest_eV": 0.11, "net_spin_μB": 1, "structure": "One S lies 0.40 Å inwards from a site of Te, with 3 Mo at 2.41 and 2.46 (×2) Å. One H lies 0.05 Å from the sheet's middle plane, bridging two atoms, with 2 Mo at 1.82 and 1.92 Å."}, {"method": "r²SCAN+rVV10, roughly, in the small cell", "above_the_lowest_eV": 0.5, "net_spin_μB": 1, "structure": "One S lies 0.62 Å inwards and 0.07 Å sideways from a site of Te, with 1 H at 1.36 Å and 3 Mo at 2.42 Å. One H lies 0.74 Å outwards from a site of Te, with 1 S at 1.36 Å."}], "run_times": ["r²SCAN+rVV10 single point in our DFT code (36 atoms): 14 s on 4 vCPUs (AMD EPYC).", "r²SCAN+rVV10 rough relaxations of the search, up to eight in turn, in our DFT code, 19 runs (37 atoms): 41 to 6,886 s each on 4 vCPUs (AMD EPYC, Intel Xeon).", "relaxations with a learned potential, and not DFT (37 atoms): 8 s on one shared H100.", "relaxations with the learned potential PET-MAD, and not DFT (37 atoms): 45 s on 16 vCPUs (Intel Xeon).", "r²SCAN+rVV10 single point in our DFT code, 6 runs (108 to 109 atoms): 46 to 270 s each on 16 vCPUs (AMD EPYC).", "r²SCAN+rVV10 relaxation in our DFT code, 16 runs (109 atoms): 110 to 1,191 s each on 16 vCPUs (AMD EPYC, Intel Xeon).", "HSE06 single point in our DFT code (108 atoms): 408 s on 16 vCPUs (AMD EPYC).", "HSE06 relaxation in our DFT code, 11 runs (109 atoms): 16 to 46 s each on one H200.", "HSE06 relaxation in our DFT code, 3 runs (109 atoms): 2,709 to 4,844 s each on 16 vCPUs (AMD EPYC, Intel Xeon).", "HSE06 relaxation in our DFT code, 2 runs (109 atoms): 46 to 56 s each on one H100.", "HSE06 search for a lower electronic state in our DFT code, 3 runs (109 atoms): 69 to 81 s each on one H200.", "r²SCAN+rVV10 search for a lower electronic state in our DFT code, 6 runs (109 atoms): 567 to 2,503 s each on 16 vCPUs (AMD EPYC, Intel Xeon).", "screened hybrid single point in our DFT code (108 atoms): 43 s on one H200.", "screened hybrid single point with a search for a lower electronic state in our DFT code, 3 runs (109 atoms): 65 to 181 s each on one H200.", "rev-vdW-DF2 single point in our DFT code (108 atoms): 52 s on 16 vCPUs (AMD EPYC).", "rev-vdW-DF2 relaxation with a search for a lower electronic state in our DFT code, 4 runs (109 atoms): 142 to 790 s each on 16 vCPUs (AMD EPYC, Intel Xeon).", "r²SCAN+rVV10 spin–orbit single point in our DFT code (108 atoms): 17 s on one H100.", "r²SCAN+rVV10 spin–orbit single point with a search for a lower electronic state in our DFT code, 3 runs (109 atoms): 32 to 88 s each on one H200.", "HSE06 search for a lower electronic state in our DFT code, 2 runs (109 atoms): 94 s each on one H100.", "r²SCAN+rVV10 search for a lower electronic state in our DFT code, in which at least one calculation stopped for want of memory (109 atoms): 2,617 s on 16 vCPUs (Intel Xeon).", "r²SCAN+rVV10 search for a lower electronic state in our DFT code (109 atoms): 72 s on one H100.", "screened hybrid single point with a search for a lower electronic state in our DFT code (109 atoms): 194 s on one H100.", "r²SCAN+rVV10 spin–orbit single point with a search for a lower electronic state in our DFT code (109 atoms): 90 s on one H100."]}